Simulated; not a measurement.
{"series": "one dangling bond's passivants (at H161, a dangling bond on Ga, backed by three N) in a stack of SiO₂ on GaN(1-100), by the passivant", "what_changes": "the passivant", "about": "These values are gathered from the members' own records, and the series may have further members that aren't given here. A pair of members is compared in the methods that have both. The methods disagree on it if two put it in opposite orders, each by more than any stated margin, and it's otherwise too close to tell if one is within that margin. Signs are counted likewise. A percentage is null where the mean size is within the margin. Agreement between methods doesn't show that they're right.", "quantities": [{"quantity": "the binding energy against the free atoms or radicals, in eV, with the Fermi level at mid-gap in GaN", "methods_and_checks": ["Plane-wave PAW DFT, with waves that fade out about a cutoff of 510 eV and end at 561, the one k-point (¼, ¼, ¼) and 0.01 eV of Gaussian smearing. The meta-GGA r²SCAN and the screened hybrid HSE06 each relaxed all the atoms, at a fixed lattice. The learned potential PET-MAD proposed the forms. Each defect is in its lowest held charge, and a group such as OH is whole unless a note says otherwise. A layer's band edges are calculated apart, in the same functional on a k-mesh, and lined up by the potential at its inner atoms. They are the bulk material's, and lack a thin layer's confinement, though a monolayer's are those of the lone sheet. A crystal's have r²SCAN's shift from spin–orbit coupling, which nothing else has, and a glass's lie in the tails of its bands. Against 10 measured activation energies of H₂'s reaction with dangling bonds and of the H's loss, with zero-point terms, HSE06 was 0.35 eV off on average (16% of their size). That missed our marks, but beat predicting no change between like cases. The others' mean misses were: HISS 0.36 eV (17%), r²SCAN 0.39 eV (18%). At the Si and Ge of a channel, its barriers counted from H₂ in the gas were on average 0.33 eV too low (21%), and its energies to free an H atom 0.48 eV too high (18%). Some of the measured barriers count from H₂ dissolved in the oxide, which could move that first error by 0.1 eV (6%) either way. Those are all in Si, SiGe, SiC or SiO₂, and no other material's, passivant's or step's energy was checked. r²SCAN's anharmonic X–H stretches were on average 2.6% from 12 measured ones, some of them on free surfaces. That failed our check, as it did no better between like cases than predicting no change. Against 10 measured levels of dangling bonds at Si and SiC under SiO₂, HSE06 was 0.58 eV off on average (28% of the gap). That failed our check, as it did no better between like cases than predicting no change. On Si its +1/0 levels were on average 0.31 eV too low (28%), and its 0/−1 levels 0.13 eV too high (12%). On SiC those of a C adatom over a second-layer C, which may not be the measured centre, were 2.01 eV too high (62%). On the hollow site, which was tried afterwards, its +1/0 level was 0.43 eV too low (13%), and its 0/−1 level 0.92 eV too high (28%). Against 46 measured levels of main-group defects in bulk crystals, placed in the middle of such stacks' channels, HSE06 gave a value for 43, and was 0.13 eV off on average (7% of the gap). That missed our marks, but beat predicting no change between like cases. Against 24 measured levels of transition metals placed likewise, HSE06 was 0.18 eV off on average (13% of the gap). That passed our check. Against 9 measured levels in insulators, which are less surely assigned, HSE06 gave a value for 7, and was 0.54 eV off on average (8% of the insulator's calculated gap), mostly too low. That missed our marks, but beat predicting no change between like cases. Against 36 measured valence offsets at insulators, HSE06 was 0.73 eV off on average (36% of their size), mostly too low. That missed our marks, but beat predicting no change between like cases. HSE06's isotropic hyperfine couplings were a median of 22% from 9 measured ones. That missed our marks, but beat predicting no change between like cases."], "members": [{"member": "Cl", "note": "At mid-gap HSE06 has the charge +1 when bare, and 0 with the passivant. The stack was built round an H atom at this site, so a larger passivant may have less room than one that was there as the insulator grew. In HSE06 the passivant isn't only a cap, as it also bonds to other atoms: in charge +2, O222. Such a charge's energies aren't those of one bond.", "HSE06": 1.66, "HISS": 1.81, "r²SCAN": 2.08}, {"member": "F", "note": "At mid-gap HSE06 has the charge +1 when bare, and 0 with the passivant. The stack was built round an H atom at this site, so a larger passivant may have less room than one that was there as the insulator grew.", "HSE06": 3.8, "HISS": 3.98, "r²SCAN": 4.24}, {"member": "H", "note": "At mid-gap HSE06 has the charge +1 when bare, and +2 with the passivant. In HSE06's charge +2 the passivant has left the defect's own atoms, and bonds to O219. In HSE06's charge +1 the passivant has left the defect's own atoms, and bonds to O219. With the passivant: In HSE06's charge +2 and +1 every held start rebonded, so that the defect left the site at which it was made, or spread into the glass. A level to a charge that stayed includes that rearrangement, which needn't be undone when the carrier returns. With the passivant: In HSE06's charge +2 and +1 one of the stack's own H atoms has left its bond (Ga149–H161), which makes another defect. Its energy and levels include that reaction.", "HSE06": 2.49, "HISS": 2.46, "r²SCAN": 2.37}, {"member": "OH", "note": "At mid-gap HSE06 has the charge +1 when bare, and 0 with the passivant. The stack was built round an H atom at this site, so a larger passivant may have less room than one that was there as the insulator grew. In HSE06 the passivant isn't only a cap, as it also bonds to other atoms: in charge 0, Si169. Such a charge's energies aren't those of one bond. With the passivant: In HSE06 these atoms have left their sites in the clean stack, by up to 2.3 Å: in charge 0, O222. The energies and levels of such a charge include that rearrangement. ", "HSE06": 3.44, "HISS": 3.74, "r²SCAN": 3.84}], "agreement": {"margin": 0.05, "all methods": {"on_each_member's_sign": {"agree": 4, "disagree": 0}, "on_each_pair's_order": {"agree": 6, "disagree": 0}}, "HISS against HSE06": {"on_each_member's_sign": {"agree": 4, "disagree": 0}, "on_each_pair's_order": {"agree": 6, "disagree": 0}, "mean_difference": 0.15, "mean_absolute_difference_as_percent_of_the_mean_size": 5.8, "mean_absolute_difference_in_changes_between_members_as_percent_of_their_mean_size": 13.8}, "r²SCAN against HSE06": {"on_each_member's_sign": {"agree": 4, "disagree": 0}, "on_each_pair's_order": {"agree": 6, "disagree": 0}, "mean_difference": 0.285, "mean_absolute_difference_as_percent_of_the_mean_size": 12.1, "mean_absolute_difference_in_changes_between_members_as_percent_of_their_mean_size": 23.1}}}, {"quantity": "the energy that passivation takes up, in eV, with atoms exchanged with their elements and the Fermi level at mid-gap in GaN", "methods_and_checks": ["Plane-wave PAW DFT, with waves that fade out about a cutoff of 510 eV and end at 561, the one k-point (¼, ¼, ¼) and 0.01 eV of Gaussian smearing. The meta-GGA r²SCAN and the screened hybrid HSE06 each relaxed all the atoms, at a fixed lattice. The learned potential PET-MAD proposed the forms. Each defect is in its lowest held charge, and a group such as OH is whole unless a note says otherwise. A layer's band edges are calculated apart, in the same functional on a k-mesh, and lined up by the potential at its inner atoms. They are the bulk material's, and lack a thin layer's confinement, though a monolayer's are those of the lone sheet. A crystal's have r²SCAN's shift from spin–orbit coupling, which nothing else has, and a glass's lie in the tails of its bands. Against 10 measured activation energies of H₂'s reaction with dangling bonds and of the H's loss, with zero-point terms, HSE06 was 0.35 eV off on average (16% of their size). That missed our marks, but beat predicting no change between like cases. The others' mean misses were: HISS 0.36 eV (17%), r²SCAN 0.39 eV (18%). At the Si and Ge of a channel, its barriers counted from H₂ in the gas were on average 0.33 eV too low (21%), and its energies to free an H atom 0.48 eV too high (18%). Some of the measured barriers count from H₂ dissolved in the oxide, which could move that first error by 0.1 eV (6%) either way. Those are all in Si, SiGe, SiC or SiO₂, and no other material's, passivant's or step's energy was checked. r²SCAN's anharmonic X–H stretches were on average 2.6% from 12 measured ones, some of them on free surfaces. That failed our check, as it did no better between like cases than predicting no change. Against 10 measured levels of dangling bonds at Si and SiC under SiO₂, HSE06 was 0.58 eV off on average (28% of the gap). That failed our check, as it did no better between like cases than predicting no change. On Si its +1/0 levels were on average 0.31 eV too low (28%), and its 0/−1 levels 0.13 eV too high (12%). On SiC those of a C adatom over a second-layer C, which may not be the measured centre, were 2.01 eV too high (62%). On the hollow site, which was tried afterwards, its +1/0 level was 0.43 eV too low (13%), and its 0/−1 level 0.92 eV too high (28%). Against 46 measured levels of main-group defects in bulk crystals, placed in the middle of such stacks' channels, HSE06 gave a value for 43, and was 0.13 eV off on average (7% of the gap). That missed our marks, but beat predicting no change between like cases. Against 24 measured levels of transition metals placed likewise, HSE06 was 0.18 eV off on average (13% of the gap). That passed our check. Against 9 measured levels in insulators, which are less surely assigned, HSE06 gave a value for 7, and was 0.54 eV off on average (8% of the insulator's calculated gap), mostly too low. That missed our marks, but beat predicting no change between like cases. Against 36 measured valence offsets at insulators, HSE06 was 0.73 eV off on average (36% of their size), mostly too low. That missed our marks, but beat predicting no change between like cases. HSE06's isotropic hyperfine couplings were a median of 22% from 9 measured ones. That missed our marks, but beat predicting no change between like cases."], "members": [{"member": "Cl", "note": "At mid-gap HSE06 has the charge +1 when bare, and 0 with the passivant. The stack was built round an H atom at this site, so a larger passivant may have less room than one that was there as the insulator grew. In HSE06 the passivant isn't only a cap, as it also bonds to other atoms: in charge +2, O222. Such a charge's energies aren't those of one bond.", "HSE06": -0.36, "HISS": -0.6, "r²SCAN": -0.79}, {"member": "F", "note": "At mid-gap HSE06 has the charge +1 when bare, and 0 with the passivant. The stack was built round an H atom at this site, so a larger passivant may have less room than one that was there as the insulator grew.", "HSE06": -3.02, "HISS": -3.34, "r²SCAN": -3.39}, {"member": "H", "note": "At mid-gap HSE06 has the charge +1 when bare, and +2 with the passivant. In HSE06's charge +2 the passivant has left the defect's own atoms, and bonds to O219. In HSE06's charge +1 the passivant has left the defect's own atoms, and bonds to O219. With the passivant: In HSE06's charge +2 and +1 every held start rebonded, so that the defect left the site at which it was made, or spread into the glass. A level to a charge that stayed includes that rearrangement, which needn't be undone when the carrier returns. With the passivant: In HSE06's charge +2 and +1 one of the stack's own H atoms has left its bond (Ga149–H161), which makes another defect. Its energy and levels include that reaction.", "HSE06": -0.23, "HISS": -0.2, "r²SCAN": -0.04}, {"member": "OH", "note": "At mid-gap HSE06 has the charge +1 when bare, and 0 with the passivant. The stack was built round an H atom at this site, so a larger passivant may have less room than one that was there as the insulator grew. In HSE06 the passivant isn't only a cap, as it also bonds to other atoms: in charge 0, Si169. Such a charge's energies aren't those of one bond. With the passivant: In HSE06 these atoms have left their sites in the clean stack, by up to 2.3 Å: in charge 0, O222. The energies and levels of such a charge include that rearrangement. ", "HSE06": -3.05, "HISS": -3.51, "r²SCAN": -3.39}, {"member": "Si in place of the Ga", "note": "At mid-gap HSE06 has the charge +1 when bare, and +1 with the passivant.", "HSE06": -0.03, "HISS": -0.01, "r²SCAN": -0.12}], "agreement": {"margin": 0.05, "all methods": {"on_each_member's_sign": {"agree": 3, "disagree": 0, "too_close_to_tell": 2}, "on_each_pair's_order": {"agree": 8, "disagree": 1, "too_close_to_tell": 1}}, "HISS against HSE06": {"on_each_member's_sign": {"agree": 4, "disagree": 0, "too_close_to_tell": 1}, "on_each_pair's_order": {"agree": 9, "disagree": 0, "too_close_to_tell": 1}, "mean_difference": -0.194, "mean_absolute_difference_as_percent_of_the_mean_size": 16.0, "mean_absolute_difference_in_changes_between_members_as_percent_of_their_mean_size": 14.9}, "r²SCAN against HSE06": {"on_each_member's_sign": {"agree": 3, "disagree": 0, "too_close_to_tell": 2}, "on_each_pair's_order": {"agree": 8, "disagree": 1, "too_close_to_tell": 1}, "mean_difference": -0.208, "mean_absolute_difference_as_percent_of_the_mean_size": 21.2, "mean_absolute_difference_in_changes_between_members_as_percent_of_their_mean_size": 17.2}}}, {"quantity": "the level +2/+1 with the passivant, in eV over the valence edge of GaN"}, {"quantity": "the level +2/0 with the passivant, in eV over the valence edge of GaN"}, {"quantity": "the level +1/0 with the passivant, in eV over the valence edge of GaN"}]}